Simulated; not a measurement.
{"material": "amorphous SiO₂/largely crystalline HfO₂ with an oxide layer of 50% Cs and 50% Sc", "family": "dipole layers between amorphous silica and largely crystalline hafnia", "design": {"dopant": "Cs", "codopant": "Sc", "share": 50}, "added_cations_1e14_per_cm2": {"Cs": 3.63, "Sc": 3.63}, "method": "Learned potentials made this structure. NEP89 quenched the two films, and PET-MAD relaxed them, and then, with every mass set to 25 u, melted the middle of the stack at 5000 K, held it at 3200 K for 4.5 ps, cooled it to 1400 K in 9 ps and then to 100 K, and relaxed it. r²SCAN at 500 eV (PAW, Γ point, dipole correction) then relaxed it for up to 12 steps, towards 0.12 eV/Å. Atoms tagged 0 stayed where the potentials put them, and those tagged 2 moved as one body. The undoped stacks' and crystalline oxides' values were calculated beforehand in the DFT code, with the same PAW files. A threshold shift is the vacuum step of a blank, which is the same stack with a layer of HfO₂, less this stack's.", "check_against_measurements": "This method missed its check: for six elements, differences between mean shifts were 0.32 V off, where 0.25 was allowed and predicting no change gives 0.44. That supports a large change's direction, and not its size. The other quantities are unchecked. No measured shift was compared for Cs. Measured with Sc alone, in other stacks: −0.05 V for a whole film of its oxide, with fixed charge taken out (Adachi et al., ECS Transactions 11(4), 157, 2007).", "limits": "There is no silicon channel, gate metal or fixed charge, and the layer was put at the interface by hand. The potentials have no explicit long-range electrostatics. PET-MAD's energies favour large dipoles more than r²SCAN's do, so it probably exaggerates differences between layers. The slab's free faces can set its gap. The melt's height is fixed by an assumed volume for each oxide, which the added thickness mostly repeats.", "note": "This is one small glass. Its step scatters from glass to glass by 0.6 to 1.2 V, depending on the layer, so only the mean of many is a prediction. A state's shares are as the DFT code divides it among the atoms, and another division would give other shares.", "zero_of_the_shifts": "The blank only adds HfO₂ to HfO₂, which should shift nothing, yet its vacuum step lies 0.26 ± 0.05 V from that of the stack with no layer, for an unknown cause. So the zero of these shifts is unsure by about that much, and those from the blank were mostly more negative than the measured ones.", "threshold_shift_of_all_cells_V": {"mean": -1.004, "standard_error": 0.094, "cells": 127, "mean_from_the_stack_with_no_layer": -0.738}, "r2SCAN": {"vacuum_step_hafnia_less_silica_eV": 0.126, "slab_gap_eV": 3.697, "highest_filled_state_shares": {"Si": 0.0, "O": 0.92, "Hf": 0.06, "Cs": 0.02, "Sc": 0.0}, "lowest_empty_state_shares": {"Si": 0.2, "O": 0.66, "Hf": 0.03, "Cs": 0.1, "Sc": 0.02}, "threshold_shift_V": -1.53, "largest_force_left_eV_per_angstrom": 0.045, "dopants": {"Cs": {"effective_coordination_number": 5.42, "oxygen_bond_angstrom": 3.172, "share_of_its_oxygens_on_Si": 0.57, "share_of_its_oxygens_on_Hf": 0.39}, "Sc": {"effective_coordination_number": 4.56, "oxygen_bond_angstrom": 2.032, "share_of_its_oxygens_on_Si": 0.24, "share_of_its_oxygens_on_Hf": 0.71}}, "Si_O_Si_bridges": 46, "oxygens_on_one_Si": 4, "O_O_bonds": 0}, "structure_from_the_learned_potentials": {"cell_angstrom": [10.5, 10.5, 29.0], "elements": "Si O Si O O Si Si O Si O O O O Si O Si O O O O Si O Si O O Si Si Si O O O O Si O O Si O O O Si O O O Si O Si O O O O O O O Si Si O O O O O O O Si Si Si O Si O O Si O O O Hf O O O Hf Hf O Hf O O O O O O O O O O Hf O O O Hf O O O Hf O O O O O Hf O O O Hf O Hf O Hf Hf O Hf O O O O O Hf Hf O Hf Hf O O O Hf O Hf Hf O O Hf O O O Hf O Hf Hf O O O O Cs O O Sc Sc Sc Sc Cs Cs Cs O O", "tags": "0000110001101111111110100001111010101101010011010100110011100000000011001221112122121221222111111121221122212212212212111222111122122112212221111111111111111111", "positions_angstrom": [[4.75, 7.036, 8.363], [2.42, 5.132, 5.617], [0.911, 1.338, 5.882], [9.968, 1.146, 5.113], [8.672, 0.42, 12.039], [7.319, 5.628, 9.019], [4.015, 5.354, 5.994], [6.361, 6.863, 8.573], [9.177, 10.267, 5.546], [10.274, 8.037, 9.629], [5.501, 0.446, 11.796], [8.077, 5.046, 7.715], [5.061, 3.318, 11.42], [4.311, 0.406, 10.744], [6.406, 4.442, 9.615], [0.277, 8.171, 11.186], [3.171, 4.26, 9.876], [9.743, 7.334, 12.09], [4.684, 0.407, 9.15], [2.168, 8.785, 9.032], [1.768, 4.664, 9.135], [4.184, 5.686, 7.603], [2.951, 8.286, 10.354], [8.884, 2.545, 7.827], [4.571, 6.675, 5.206], [6.017, 2.934, 5.969], [1.333, 4.062, 6.21], [6.486, 3.133, 10.556], [1.82, 7.583, 11.328], [7.94, 5.551, 12.776], [3.548, 9.521, 11.157], [9.097, 10.41, 7.186], [0.697, 3.419, 11.656], [2.568, 8.235, 5.225], [3.228, 1.626, 10.862], [8.727, 3.839, 6.854], [0.39, 9.741, 11.532], [6.702, 1.779, 9.651], [7.56, 3.459, 5.765], [8.234, 6.762, 11.7], [10.188, 4.301, 6.217], [0.62, 4.087, 10.164], [1.618, 2.688, 5.376], [0.97, 7.788, 8.578], [1.468, 6.23, 8.793], [9.992, 0.571, 11.184], [4.386, 8.223, 7.302], [0.398, 1.832, 11.656], [6.209, 0.022, 7.221], [9.726, 0.711, 9.597], [0.701, 8.116, 7.044], [10.209, 9.089, 5.025], [2.267, 3.613, 12.176], [3.463, 3.208, 11.088], [6.171, 10.5, 5.591], [0.667, 1.459, 7.481], [8.312, 6.114, 10.201], [7.75, 3.236, 11.548], [4.108, 7.263, 9.847], [5.818, 1.536, 5.13], [7.659, 10.104, 5.016], [1.819, 3.884, 7.732], [4.148, 8.184, 5.68], [5.887, 1.155, 8.331], [1.2, 8.951, 5.739], [4.926, 4.071, 5.577], [9.696, 1.158, 8.072], [5.078, 9.391, 5.09], [8.063, 3.212, 14.178], [8.426, 3.976, 12.839], [1.77, 10.483, 5.751], [5.759, 2.565, 7.54], [9.105, 2.656, 18.238], [4.309, 2.573, 23.56], [0.309, 9.576, 21.972], [9.524, 4.3, 20.114], [6.561, 2.715, 18.287], [7.026, 9.25, 16.17], [6.975, 7.822, 22.457], [1.489, 7.816, 20.31], [4.311, 6.071, 23.559], [3.166, 0.823, 23.982], [9.251, 6.034, 18.343], [5.608, 7.821, 23.93], [4.144, 5.708, 18.023], [0.311, 6.075, 21.972], [5.559, 9.575, 21.974], [9.499, 7.985, 19.894], [0.356, 4.322, 23.927], [8.085, 2.572, 22.168], [8.087, 6.073, 22.167], [2.756, 4.29, 18.706], [6.655, 7.844, 20.351], [1.46, 0.844, 20.342], [6.708, 4.308, 20.316], [5.278, 6.109, 19.875], [3.891, 2.542, 18.319], [9.484, 0.586, 19.562], [8.415, 4.323, 23.98], [2.702, 7.917, 18.112], [5.556, 2.574, 21.973], [3.167, 7.824, 23.981], [6.701, 0.91, 20.238], [5.303, 4.164, 15.471], [0.306, 2.572, 21.969], [9.56, 2.572, 23.556], [3.164, 4.323, 23.984], [1.561, 6.031, 18.338], [5.606, 4.322, 23.929], [9.563, 9.572, 23.56], [3.999, 9.816, 18.115], [9.56, 6.072, 23.557], [0.359, 0.824, 23.929], [0.033, 2.546, 19.764], [1.724, 4.323, 22.456], [2.837, 9.574, 22.17], [2.784, 0.848, 18.761], [5.559, 6.072, 21.972], [6.675, 6.121, 18.453], [1.446, 9.652, 18.279], [4.145, 4.34, 20.178], [8.417, 0.825, 23.984], [4.311, 9.573, 23.558], [6.974, 0.823, 22.458], [7.596, 4.622, 16.65], [0.259, 9.518, 19.908], [0.152, 6.104, 19.819], [1.429, 2.568, 18.313], [2.834, 2.574, 22.171], [2.838, 6.072, 22.17], [5.292, 2.607, 19.88], [5.607, 0.824, 23.931], [1.723, 0.822, 22.455], [5.343, 9.53, 19.783], [7.024, 9.74, 14.271], [8.086, 9.573, 22.176], [1.726, 7.823, 22.456], [4.183, 0.798, 20.192], [8.417, 7.82, 23.983], [0.358, 7.824, 23.928], [6.973, 4.323, 22.456], [1.492, 4.304, 20.304], [8.026, 4.403, 18.655], [7.781, 1.058, 18.46], [2.661, 7.824, 16.264], [7.375, 0.897, 16.478], [8.662, 8.478, 16.796], [10.08, 4.065, 12.634], [10.369, 6.293, 15.576], [5.887, 7.627, 15.999], [7.146, 7.915, 11.818], [5.722, 5.739, 16.63], [7.056, 9.856, 12.375], [8.023, 7.699, 18.624], [6.836, 3.05, 15.821], [3.784, 9.947, 14.891], [9.915, 0.922, 14.847], [4.774, 6.072, 13.165], [6.821, 9.575, 18.348], [4.198, 7.812, 19.678]]}, "structure_after_r2SCAN": {"cell_angstrom": [10.5, 10.5, 29.0], "elements": "Si O Si O O Si Si O Si O O O O Si O Si O O O O Si O Si O O Si Si Si O O O O Si O O Si O O O Si O O O Si O Si O O O O O O O Si Si O O O O O O O Si Si Si O Si O O Si O O O Hf O O O Hf Hf O Hf O O O O O O O O O O Hf O O O Hf O O O Hf O O O O O Hf O O O Hf O Hf O Hf Hf O Hf O O O O O Hf Hf O Hf Hf O O O Hf O Hf Hf O O Hf O O O Hf O Hf Hf O O O O Cs O O Sc Sc Sc Sc Cs Cs Cs O O", "tags": "0000110001101111111110100001111010101101010011010100110011100000000011001221112122121221222111111121221122212212212212111222111122122112212221111111111111111111", "positions_angstrom": [[4.75, 7.036, 8.363], [2.42, 5.132, 5.617], [0.911, 1.338, 5.882], [9.968, 1.146, 5.113], [8.711, 0.48, 12.047], [7.334, 5.644, 9.025], [4.015, 5.354, 5.994], [6.361, 6.863, 8.573], [9.177, 10.267, 5.546], [10.286, 8.07, 9.626], [5.476, 0.538, 11.75], [8.077, 5.046, 7.715], [5.048, 3.348, 11.41], [4.287, 0.455, 10.71], [6.437, 4.457, 9.637], [0.293, 8.217, 11.18], [3.172, 4.31, 9.864], [9.755, 7.394, 12.082], [4.666, 0.423, 9.119], [2.174, 8.79, 9.009], [1.764, 4.678, 9.128], [4.184, 5.686, 7.603], [2.956, 8.317, 10.338], [8.884, 2.545, 7.827], [4.571, 6.675, 5.206], [6.017, 2.934, 5.969], [1.333, 4.062, 6.21], [6.488, 3.143, 10.578], [1.83, 7.611, 11.312], [7.92, 5.637, 12.716], [3.539, 9.564, 11.128], [9.097, 10.41, 7.186], [0.69, 3.463, 11.651], [2.568, 8.235, 5.225], [3.206, 1.677, 10.796], [8.727, 3.839, 6.854], [0.435, 9.786, 11.513], [6.698, 1.795, 9.649], [7.56, 3.459, 5.765], [8.237, 6.857, 11.678], [10.188, 4.301, 6.217], [0.615, 4.121, 10.152], [1.618, 2.688, 5.376], [0.97, 7.788, 8.578], [1.465, 6.236, 8.768], [10.022, 0.612, 11.187], [4.386, 8.223, 7.302], [0.431, 1.873, 11.631], [6.209, 0.022, 7.221], [9.729, 0.721, 9.597], [0.701, 8.116, 7.044], [10.209, 9.089, 5.025], [2.265, 3.657, 12.157], [3.455, 3.249, 11.07], [6.171, 10.5, 5.591], [0.667, 1.459, 7.481], [8.319, 6.201, 10.178], [7.732, 3.258, 11.59], [4.109, 7.287, 9.84], [5.818, 1.536, 5.13], [7.659, 10.104, 5.016], [1.819, 3.884, 7.732], [4.148, 8.184, 5.68], [5.887, 1.155, 8.331], [1.2, 8.951, 5.739], [4.926, 4.071, 5.577], [9.696, 1.158, 8.072], [5.078, 9.391, 5.09], [8.021, 3.438, 14.233], [8.409, 4.071, 12.845], [1.77, 10.483, 5.751], [5.759, 2.565, 7.54], [9.019, 3.221, 18.23], [4.226, 3.161, 23.542], [0.226, 10.165, 21.954], [9.443, 4.876, 20.094], [6.481, 3.285, 18.237], [6.874, 9.778, 16.189], [6.892, 8.411, 22.44], [1.424, 8.408, 20.268], [4.229, 6.66, 23.541], [3.083, 1.412, 23.964], [9.169, 6.614, 18.342], [5.525, 8.41, 23.912], [4.079, 6.263, 18.003], [0.228, 6.663, 21.954], [5.477, 10.164, 21.956], [9.433, 8.571, 19.872], [0.273, 4.911, 23.909], [8.002, 3.161, 22.151], [8.005, 6.662, 22.149], [2.681, 4.869, 18.703], [6.575, 8.418, 20.33], [1.38, 1.435, 20.313], [6.628, 4.882, 20.286], [5.203, 6.676, 19.856], [3.822, 3.128, 18.319], [9.403, 1.138, 19.508], [8.333, 4.912, 23.962], [2.596, 8.506, 18.131], [5.474, 3.163, 21.955], [3.084, 8.412, 23.963], [6.627, 1.502, 20.217], [5.253, 4.681, 15.456], [0.223, 3.16, 21.951], [9.478, 3.16, 23.539], [3.082, 4.912, 23.967], [1.484, 6.602, 18.343], [5.524, 4.91, 23.911], [9.481, 10.16, 23.542], [3.923, 10.375, 18.095], [9.477, 6.66, 23.539], [0.276, 1.412, 23.911], [-0.037, 3.125, 19.74], [1.641, 4.912, 22.438], [2.754, 10.162, 22.152], [2.721, 1.428, 18.74], [5.477, 6.661, 21.954], [6.602, 6.688, 18.425], [1.364, 10.244, 18.263], [4.062, 4.921, 20.178], [8.335, 1.413, 23.966], [4.228, 10.162, 23.541], [6.891, 1.412, 22.441], [7.545, 5.174, 16.618], [0.187, 10.108, 19.901], [0.075, 6.683, 19.811], [1.351, 3.159, 18.287], [2.752, 3.162, 22.153], [2.755, 6.66, 22.152], [5.22, 3.192, 19.863], [5.524, 1.413, 23.913], [1.641, 1.411, 22.437], [5.252, 10.094, 19.777], [6.952, 10.129, 14.254], [8.003, 10.162, 22.158], [1.643, 8.412, 22.438], [4.107, 1.372, 20.168], [8.334, 8.409, 23.966], [0.275, 8.413, 23.91], [6.89, 4.912, 22.438], [1.404, 4.876, 20.287], [7.958, 4.977, 18.641], [7.694, 1.619, 18.458], [2.443, 8.356, 16.283], [7.278, 1.408, 16.471], [8.515, 8.994, 16.752], [10.063, 4.105, 12.614], [10.248, 6.785, 15.643], [5.712, 8.174, 15.998], [7.183, 8.038, 11.829], [5.652, 6.279, 16.618], [7.052, 9.998, 12.389], [7.934, 8.269, 18.638], [6.772, 3.549, 15.89], [3.606, 10.13, 14.623], [9.849, 1.16, 15.007], [4.752, 6.204, 13.087], [6.734, 10.133, 18.347], [4.122, 8.375, 19.662]]}, "run_times": ["melt and quench of 2 cells with the learned potential PET-MAD, 64 runs (160 atoms): 2,066 to 4,854 s each on 4 vCPUs (AMD EPYC, Intel Xeon).", "r²SCAN relaxation, 127 runs (160 atoms): 124 to 1,353 s each on 16 vCPUs (AMD EPYC, Intel Xeon).", "HSE06 single point, 4 runs (160 atoms): 469 to 1,361 s each on 16 vCPUs (AMD EPYC, Intel Xeon)."]}